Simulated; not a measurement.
{"formula": "BiOCl", "space_group": "P4/nmm", "property": "the electronic and static permittivities, Born charges and optical vibrations at Γ", "method": {"name": "a repeat of the dielectric response, starting from the crystal as relaxed in r²SCAN+rVV10", "program": "VASP 6.6.1", "run_in": "r²SCAN+rVV10", "the_first_calculation_was_run_in": "r²SCAN+rVV10", "as_run": ["VASP calculated the response to a field from finite fields, and the vibrations at Γ from displacements in r²SCAN+rVV10, for the crystal as our DFT code relaxed it."], "by_quantity": ["birefringence: r²SCAN+rVV10, of the electrons alone, at long wavelengths; in size", "refractive index: r²SCAN+rVV10, of the electrons alone, at long wavelengths"], "the_first_calculation_in_general": "Perturbation theory gives the electronic permittivity and, except in most magnets, the Born charges. Where it can't take the ground state's functional, another stands in. Harmonic vibrations give the ions' part. Against measurements, r²SCAN's electronic permittivity was typically 5% off (HSE06's 2%), at worst 31% high or 66% low, and the top frequency 3%. Across 120 crystals, r²SCAN's static permittivity was typically 4% off below 20, and 21% above. Our DFT code gives the electrons' response and force constants. A repeat uses VASP. Our own scripts take slopes where runs give only forces or Berry phases, impose symmetry and sum rules, find the modes, and apply Gonze and Lee's formulas.", "caveats": ["VASP's response to a field is on a fixed k-mesh, and unlike our DFT code's has no test of its own error."]}, "notes": ["VASP calculated the response to a field from finite fields, and the vibrations at Γ from displacements in r²SCAN+rVV10, for the crystal as our DFT code relaxed it.", "VASP's response to a field is on a fixed k-mesh, and unlike our DFT code's has no test of its own error. We set its finite fields up to 2.5 times as strong as those from which VASP warns of tunnelling."], "structure": {"origin_choice": 2, "cell": {"a": 3.887, "c": 7.377}, "sites": [["Bi", "2c", 0.25, 0.25, 0.17], ["O", "2a", 0.75, 0.25, 0], ["Cl", "2c", 0.25, 0.25, 0.6492]], "relaxed_in": "r²SCAN+rVV10", "starting_structure": "a measured one from the Crystallography Open Database"}, "values": {"electronic_permittivity": 5.62, "static_permittivity": 39.8, "refractive_index": 2.371, "birefringence": 0.282, "lowest_optical_vibration_at_Γ_in_cm⁻¹": 71, "highest_vibration_at_Γ_without_the_longitudinal_shift_in_cm⁻¹": 488, "highest_vibration_at_Γ_with_the_longitudinal_shift_in_cm⁻¹": 543}, "notes_on_the_results": {"notes": ["Electronic permittivity ε∞, with the ions held: 6.06 in the plane of a and b and 4.75 along c, with a mean of 5.62. Well below the gap and above the vibrations, the mean gives a refractive index of 2.371, and the birefringence is 0.282, with the lower index for a field along c.", "Born charges in e, as means over directions: Bi +4.79 (principal values +3.54, +5.42 and +5.42), O −2.93 (principal values −3.33, −3.33 and −2.12), Cl −1.87 (principal values −2.09, −2.09 and −1.42).", "Static permittivity, with the ions free and the cell held: 53.9 in the plane of a and b and 11.6 along c, with a mean of 39.8. Of the 34.2 that the ions add to the mean, 28.0 comes from the vibration at 90 cm⁻¹ (kinetic energy 79% Cl and 17% Bi) and 3.90 from that at 294 cm⁻¹ (91% O). The polar vibrations' mean frequency, weighted by what each adds and taken over inverse squares, is 97 cm⁻¹.", "Optical vibrations at Γ, without the longitudinal shift, in cm⁻¹: 71 (×2), 90* (×2), 135*, 150, 151 (×2), 203, 294* (×2), 406, 454 (×2), 488*. Those marked * are infrared-active. The lowest one's kinetic energy is 100% Bi, and the highest one's 93% O. With the field that a long polar wave brings, the highest frequency in any direction is 543 cm⁻¹."]}, "run_times": {"this_calculation": ["VASP, r²SCAN+rVV10 finite-field permittivity and Born charges with their ground state (6 atoms, 108 k-points): 13 min on 16 vCPUs (Intel Xeon).", "VASP, r²SCAN+rVV10 forces in one displaced cell for Γ phonons, 8 runs (6 atoms, 72 k-points): 36 to 64 s each on 16 vCPUs, summing to 5.9 min.", "Together these used 5.0 vCPU-hours."]}}